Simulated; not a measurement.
{"formula": "C17H15NO5", "space_group": "P-1", "property": "electric field gradients and quadrupole couplings", "method": {"name": "r²SCAN+rVV10", "program": "dft", "known_error": "In our tests on 74 crystals, 83 quadrupole couplings of various elements lay typically 10% from the measured ones, and within 25% four times in five, though small ones can be far off."}, "notes": ["The gradients are for atoms at rest. Vzz is the tensor's principal value of largest size. A coupling is the size of eQVzz/h, for the isotope's tabulated quadrupole moment Q (Stone, IAEA, INDC(NDS)-0833, 2021). A site's number counts its element's sites in the structure's order.", "Our tests had no ²H, and no ¹⁴N in a molecule. Where water or a CH₃, NH₃ or NH₄ group turns, a measured coupling is an average, and can be far smaller."], "caution": "The crystal's structure or ground state is in some doubt; see the notes after the results.", "values": {"sites": {"C1": {"Vzz_1e21_V_per_m2": 2.99, "asymmetry": 0.09}, "C2": {"Vzz_1e21_V_per_m2": 3.55, "asymmetry": 0.08}, "C3": {"Vzz_1e21_V_per_m2": 3.16, "asymmetry": 0.24}, "C4": {"Vzz_1e21_V_per_m2": 2.78, "asymmetry": 0.18}, "C5": {"Vzz_1e21_V_per_m2": 4.05, "asymmetry": 0.41}, "C6": {"Vzz_1e21_V_per_m2": -3.08, "asymmetry": 0.69}, "C7": {"Vzz_1e21_V_per_m2": 3.14, "asymmetry": 0.19}, "C8": {"Vzz_1e21_V_per_m2": 2.74, "asymmetry": 0.53}, "C9": {"Vzz_1e21_V_per_m2": 4.34, "asymmetry": 0.2}, "C10": {"Vzz_1e21_V_per_m2": 1.49, "asymmetry": 0.45}, "C11": {"Vzz_1e21_V_per_m2": 2.39, "asymmetry": 0.17}, "C12": {"Vzz_1e21_V_per_m2": 4.42, "asymmetry": 0.15}, "C13": {"Vzz_1e21_V_per_m2": -3.25, "asymmetry": 0.17}, "C14": {"Vzz_1e21_V_per_m2": -3.36, "asymmetry": 0.36}, "C15": {"Vzz_1e21_V_per_m2": 4.65, "asymmetry": 0.08}, "C16": {"Vzz_1e21_V_per_m2": 2.08, "asymmetry": 0.3}, "C17": {"Vzz_1e21_V_per_m2": 2.84, "asymmetry": 0.16}, "H1": {"Vzz_1e21_V_per_m2": 2.9, "asymmetry": 0.06, "isotope": "2H", "quadrupole_coupling_size_MHz": 0.201, "highest_NQR_line_MHz": 0.153}, "H2": {"Vzz_1e21_V_per_m2": 2.78, "asymmetry": 0.06, "isotope": "2H", "quadrupole_coupling_size_MHz": 0.192, "highest_NQR_line_MHz": 0.147}, "H3": {"Vzz_1e21_V_per_m2": 2.65, "asymmetry": 0.03, "isotope": "2H", "quadrupole_coupling_size_MHz": 0.183, "highest_NQR_line_MHz": 0.139}, "H4": {"Vzz_1e21_V_per_m2": 2.91, "asymmetry": 0.05, "isotope": "2H", "quadrupole_coupling_size_MHz": 0.201, "highest_NQR_line_MHz": 0.154}, "H5": {"Vzz_1e21_V_per_m2": 2.65, "asymmetry": 0.08, "isotope": "2H", "quadrupole_coupling_size_MHz": 0.183, "highest_NQR_line_MHz": 0.141}, "H6": {"Vzz_1e21_V_per_m2": 2.87, "asymmetry": 0.05, "isotope": "2H", "quadrupole_coupling_size_MHz": 0.199, "highest_NQR_line_MHz": 0.151}, "H7": {"Vzz_1e21_V_per_m2": 2.94, "asymmetry": 0.06, "isotope": "2H", "quadrupole_coupling_size_MHz": 0.203, "highest_NQR_line_MHz": 0.156}, "H8": {"Vzz_1e21_V_per_m2": 2.88, "asymmetry": 0.07, "isotope": "2H", "quadrupole_coupling_size_MHz": 0.199, "highest_NQR_line_MHz": 0.153}, "H9": {"Vzz_1e21_V_per_m2": 2.73, "asymmetry": 0.09, "isotope": "2H", "quadrupole_coupling_size_MHz": 0.188, "highest_NQR_line_MHz": 0.145}, "H10": {"Vzz_1e21_V_per_m2": 2.75, "asymmetry": 0.08, "isotope": "2H", "quadrupole_coupling_size_MHz": 0.19, "highest_NQR_line_MHz": 0.147}, "H11": {"Vzz_1e21_V_per_m2": 2.68, "asymmetry": 0.08, "isotope": "2H", "quadrupole_coupling_size_MHz": 0.185, "highest_NQR_line_MHz": 0.142}, "H12": {"Vzz_1e21_V_per_m2": 2.79, "asymmetry": 0.1, "isotope": "2H", "quadrupole_coupling_size_MHz": 0.193, "highest_NQR_line_MHz": 0.15}, "H13": {"Vzz_1e21_V_per_m2": 2.66, "asymmetry": 0.08, "isotope": "2H", "quadrupole_coupling_size_MHz": 0.184, "highest_NQR_line_MHz": 0.142}, "H14": {"Vzz_1e21_V_per_m2": 2.87, "asymmetry": 0.09, "isotope": "2H", "quadrupole_coupling_size_MHz": 0.198, "highest_NQR_line_MHz": 0.153}, "H15": {"Vzz_1e21_V_per_m2": 2.78, "asymmetry": 0.06, "isotope": "2H", "quadrupole_coupling_size_MHz": 0.192, "highest_NQR_line_MHz": 0.147}, "O1": {"Vzz_1e21_V_per_m2": -16.8, "asymmetry": 0.08, "isotope": "17O", "quadrupole_coupling_size_MHz": 10.4, "highest_NQR_line_MHz": 3.12}, "O2": {"Vzz_1e21_V_per_m2": -22.0, "asymmetry": 0.69, "isotope": "17O", "quadrupole_coupling_size_MHz": 13.6, "highest_NQR_line_MHz": 3.8}, "O3": {"Vzz_1e21_V_per_m2": -22.2, "asymmetry": 0.65, "isotope": "17O", "quadrupole_coupling_size_MHz": 13.7, "highest_NQR_line_MHz": 3.85}, "O4": {"Vzz_1e21_V_per_m2": 17.6, "asymmetry": 0.58, "isotope": "17O", "quadrupole_coupling_size_MHz": 10.9, "highest_NQR_line_MHz": 3.08}, "O5": {"Vzz_1e21_V_per_m2": 17.4, "asymmetry": 0.74, "isotope": "17O", "quadrupole_coupling_size_MHz": 10.8, "highest_NQR_line_MHz": 2.97}, "N": {"Vzz_1e21_V_per_m2": -2.51, "asymmetry": 0.12, "Vzz_axis": "at 61° to its shortest bond (to O)", "isotope": "14N", "quadrupole_coupling_size_MHz": 1.24, "highest_NQR_line_MHz": 0.969}}}, "structure": {"cell": {"a": 7.196, "b": 7.777, "c": 13.086, "alpha": 84.88, "beta": 77.4, "gamma": 77.84}, "sites": [["C", "2i", 0.0499, 0.1956, 0.146], ["C", "2i", 0.0543, 0.2591, 0.2412], ["C", "2i", 0.1026, 0.0167, 0.1294], ["C", "2i", 0.113, 0.1446, 0.3225], ["C", "2i", 0.1167, 0.2169, 0.4207], ["C", "2i", 0.1594, 0.9045, 0.2106], ["C", "2i", 0.1664, 0.964, 0.306], ["C", "2i", 0.211, 0.1282, 0.4934], ["C", "2i", 0.206, 0.2075, 0.5921], ["C", "2i", 0.2941, 0.1013, 0.6767], ["C", "2i", 0.3016, 0.1981, 0.7607], ["C", "2i", 0.3107, 0.3902, 0.9293], ["C", "2i", 0.361, 0.917, 0.6821], ["C", "2i", 0.3712, 0.118, 0.847], ["C", "2i", 0.4095, 0.6356, 0.6109], ["C", "2i", 0.4318, 0.8372, 0.77], ["C", "2i", 0.4352, 0.9355, 0.8521], ["H", "2i", 0.0052, 0.2856, 0.0838], ["H", "2i", 0.0149, 0.3993, 0.2538], ["H", "2i", 0.0396, 0.3519, 0.4338], ["H", "2i", 0.103, 0.9634, 0.0559], ["H", "2i", 0.1573, 0.4165, 0.9241], ["H", "2i", 0.2094, 0.8694, 0.3664], ["H", "2i", 0.2486, 0.3384, 0.7545], ["H", "2i", 0.2933, -0.0037, 0.4811], ["H", "2i", 0.3245, 0.4342, 1.0034], ["H", "2i", 0.3329, 0.5819, 0.6841], ["H", "2i", 0.3916, 0.4599, 0.864], ["H", "2i", 0.3671, 0.5867, 0.5459], ["H", "2i", 0.4338, 0.403, 0.394], ["H", "2i", 0.4892, 0.6971, 0.7732], ["H", "2i", 0.4914, 0.8742, 0.9198], ["O", "2i", 0.129, 0.3634, 0.6065], ["O", "2i", 0.1706, 0.6607, 0.1192], ["O", "2i", 0.2978, 0.6208, 0.2571], ["O", "2i", 0.3511, 0.8219, 0.6026], ["O", "2i", 0.3881, 0.2063, 0.9289], ["N", "2i", 0.2129, 0.7158, 0.1947]], "relaxed_in": "r²SCAN+rVV10", "starting_structure": "a measured one from the Crystallography Open Database"}, "ground_state": {"method": "r²SCAN+rVV10", "program": "dft", "energy_above_hull_meV_per_atom": 330, "magnetic_order": "none"}, "notes_on_the_results": {"notes": ["By Löwdin's projections, N's p orbital along the axis of Vzz holds 1.13 electrons, and the two across it 1.06 each on average. These counts move charge from anions to cations, so they compare only between sites with like neighbours, and to about 0.03 electron. In our tests an imbalance of under 0.2 electron followed the gradient poorly.", "The remaining notes are on the crystal's structure and ground state.", "Its volume ends 8% smaller than in the measured structure from which it began. The calculation leaves out thermal and zero-point expansion.", "In our tests on crystals of molecules, so narrow a gap in r²SCAN+rVV10 was typically 25 to 40% narrower than HSE06's, which may itself be too narrow."]}, "run_times": {"this_property": ["r²SCAN+rVV10 single point with electric field gradients (76 atoms, 72 k-points): 46 s on 16 vCPUs (Intel Xeon).", "r²SCAN+rVV10 single point (76 atoms, 72 k-points): 81 s on 16 vCPUs (Intel Xeon).", "Together these used 34 vCPU-minutes."]}}